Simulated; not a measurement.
{"formula": "Bi2MgSnO6", "space_group": "R3", "property": "effective masses", "method": {"name": "r²SCAN without spin–orbit coupling or phonons, as the bare bands' conductivity masses, averaged over each edge's carriers at 300 K", "program": "The DFT code and BoltzTraP2 26.3.1"}, "notes": ["A carrier's mass is the harmonic mean over directions.", "The distance to the next band is the least at one k-point, among the states within 0.1 eV of the edge.", "Spin–orbit coupling on its heavy atoms can change the masses markedly.", "Coordinates of k are in the reciprocal axes of the conventional cell.", "The remaining notes are on the crystal's structure and ground state.", "With spin–orbit coupling a gap in r²SCAN is usually too narrow, so it needn't be nearer the real one than the gap without."], "caution": "Some of these results are doubtful; see the notes after them.", "values": {"electron_mass_mₑ": 0.76, "electron_masses_by_direction_mₑ": {"in the ab plane": 0.89, "along c": 0.58}, "electron_density_of_states_mass_mₑ": 1.6, "effective_density_of_conduction_states_at_300_K_per_cm3": 5.3e+19, "conduction_bottom_at": "zone-boundary point k = (0, 0.5, 1)", "distance_to_the_next_conduction_band_eV": 1.02, "hole_mass_mₑ": 3.3, "hole_masses_by_direction_mₑ": {"in the ab plane": 3.2, "along c": 3.5}, "hole_density_of_states_mass_mₑ": 8.6, "effective_density_of_valence_states_at_300_K_per_cm3": 6.3e+20, "valence_top_at": "near k = (0.05, 0.16, 1.5)", "distance_to_the_next_valence_band_eV": 0.14}, "structure": {"cell": {"a": 5.7, "c": 14.234}, "sites": [["Bi", "3a", 0, 0, 0], ["Bi", "3a", 0, 0, 0.5003], ["Mg", "3a", 0, 0, 0.2188], ["Sn", "3a", 0, 0, 0.7154], ["O", "9b", 0.1027, 0.3617, 0.2823], ["O", "9b", 0.1046, 0.7502, 0.7821]], "relaxed_in": "r²SCAN", "starting_structure": "a calculated one, made by putting other elements into a structure from the Materials Project or the Crystallography Open Database and relaxing it with the learned potential PET-OMat"}, "ground_state": {"method": "r²SCAN", "program": "dft", "energy_above_hull_meV_per_atom": 31, "magnetic_order": "none"}, "notes_on_the_results": {"notes": ["The remaining notes are on the crystal's structure and ground state.", "Without spin–orbit coupling, a wide gap in r²SCAN of an oxide of Bi is typically within about 10% of the measured edge of absorption."], "on_the_method": {"known_error": "We have no test on bands as narrow as its holes', whose masses depend strongly on the functional, and whose real carriers often hop as small polarons."}}, "run_times": {"this_property": ["r²SCAN single point with band energies, 2 runs (10 atoms, 4×4×4 k-mesh): 7 s (bands at 1 k-point) and 16 s (bands at 74 k-points) on 4 vCPUs (AMD EPYC).", "r²SCAN single point with band energies, 4 runs (10 atoms, 4×4×4 k-mesh): from 10 s (bands at 271 k-points) to 17 s (bands at 320 k-points) on 16 vCPUs (AMD EPYC), summing to 53 s.", "BoltzTraP2, band interpolation and Boltzmann transport (10 atoms, 3 bands, 589 irreducible k-points): 6 s on 4 vCPUs (AMD EPYC).", "Together these used 16 vCPU-minutes."]}}